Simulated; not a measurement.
{"material": "Si₀.₈₁₂₅Ge₀.₁₈₇₅/Si₀.₅Ge₀.₅ on Si₀.₇₅Ge₀.₂₅(001)", "family": "junctions of silicon, germanium and tin", "design": {"substrate": "Si0.75Ge0.25", "face": "001", "first": "Si0.8125Ge0.1875", "second": "Si0.5Ge0.5"}, "junction": "Si₀.₈₁₂₅Ge₀.₁₈₇₅/Si₀.₅Ge₀.₅ on Si₀.₇₅Ge₀.₂₅(001)", "substrate": "Si0.75Ge0.25", "face": "001", "method": "VASP. Each layer is strained to the substrate's lattice and relaxed in r²SCAN+rVV10. Its band edges are HSE06's, plus the shift that spin–orbit coupling gives the valence edge in r²SCAN. A superlattice of the two, relaxed in r²SCAN, lines them up. An alloy's conduction edge is the centre of its lowest unfolded valley. Its valence edge comes from the centre of its cell's three top levels, split again by the standard three-band formula, with its parents' calculated splitting under this strain and the cell's own strength of spin–orbit coupling.", "check_against_measurements": {"summary": "Against 19 measured junctions on (001), the barrier for holes missed by 0.10 eV on average, which passed narrowly. Most were measured by only one laboratory each, 17 have pure silicon as one side, and only three differ in tin, by up to 10%. The four barriers for electrons all join silicon to alloys with at most 35% germanium, so those in germanium-rich or tin alloys are unchecked, as are junctions of germanium with its tin alloys, the (110) face and the gaps.", "properties": {"barrier for holes": {"bar": "met", "least_change_taken_as_resolved": "0.2 eV"}, "barrier for electrons": {"bar": "missed, with only four measured junctions against the six needed, though those were 0.05 eV off on average", "least_change_taken_as_resolved": "0.2 eV"}}}, "limits": "The atoms are at rest and the interfaces abrupt. Each layer is taken as coherent and uniform, whether or not it could be grown so. This method's gaps are mostly too small, by up to about 0.3 eV in cubic III–V compounds, 0.5 in cubic II–VI ones and 0.9 in ZnO, so it can close a narrow gap that is really open. Against the centre of the top levels in cells of 256 atoms, in r²SCAN without spin–orbit coupling, an alloy's valence edge was mostly within 0.04 eV, but up to 0.12 too low in alloys of very unlike anions, whose highest, partly localised level lay up to 0.18 above it. The small cell also mixes the valleys, so the conduction edge can lie 0.3 eV above the cell's lowest level, and is then uncertain by about 0.1.", "definition": "A barrier is the step in energy that a carrier meets in passing from the first layer into the second, as the mean of the superlattice's two interfaces. For electrons it is the second layer's conduction edge less the first's, and for holes the first layer's valence edge less the second's.", "barriers_eV": {"HSE06": {"electrons": 0.193, "holes": -0.264}, "HSE06 with spin–orbit coupling": {"electrons": 0.193, "holes": -0.298}}, "alignment_as_calculated": "of type II, with electrons in the first layer and holes in the second, whose edges lie 0.71 eV apart, though its smaller barrier is near enough to zero for the method's error to change the type", "first_layer": {"material": "Si0.8125Ge0.1875", "cell": "one special quasirandom structure of 32 atoms", "unstrained_a_by_Vegards_law_A": 5.473, "mean_strain_in_plane_percent": 0.24, "strain_along_growth_axis_percent": -0.35, "mean_tensile_stress_in_plane_GPa": 0.6, "mean_bond_lengths_A": {"Ge–Ge": 2.434, "Si–Ge": 2.391, "Si–Si": 2.359}, "band_gap_eV": {"HSE06": 1.032, "HSE06 with spin–orbit coupling": 1.007}, "HSE06_valleys_above_conduction_edge_eV": {"Δ": [0.07, 0.07, 0.0], "X": [0.16, 0.16, 0.12], "L": [0.88, 0.87, 0.87, 0.88], "Γ": [2.14]}, "splitting_of_top_two_valence_bands_from_its_parents_under_this_strain_eV": 0.022, "small_cells_own_highest_level_above_the_valence_edge_eV": 0.002, "structure_before_relaxing": {"cell_A": [[7.758, 0.0, 0.0], [0.0, 7.758, 0.0], [0.0, 0.0, 10.922]], "symbols": ["Si", "Si", "Si", "Si", "Si", "Si", "Ge", "Si", "Si", "Ge", "Si", "Si", "Si", "Si", "Si", "Si", "Si", "Ge", "Ge", "Si", "Si", "Si", "Si", "Ge", "Si", "Si", "Si", "Si", "Si", "Si", "Si", "Ge"], "positions_A": [[0.0, 0.0, 0.683], [1.94, 0.0, 2.048], [1.94, 1.94, 3.413], [0.0, 1.94, 4.778], [0.0, 0.0, 6.143], [1.94, 0.0, 7.509], [1.94, 1.94, 8.874], [0.0, 1.94, 10.239], [0.0, 3.879, 0.683], [1.94, 3.879, 2.048], [1.94, 5.819, 3.413], [0.0, 5.819, 4.778], [0.0, 3.879, 6.143], [1.94, 3.879, 7.509], [1.94, 5.819, 8.874], [0.0, 5.819, 10.239], [3.879, 0.0, 0.683], [5.819, 0.0, 2.048], [5.819, 1.94, 3.413], [3.879, 1.94, 4.778], [3.879, 0.0, 6.143], [5.819, 0.0, 7.509], [5.819, 1.94, 8.874], [3.879, 1.94, 10.239], [3.879, 3.879, 0.683], [5.819, 3.879, 2.048], [5.819, 5.819, 3.413], [3.879, 5.819, 4.778], [3.879, 3.879, 6.143], [5.819, 3.879, 7.509], [5.819, 5.819, 8.874], [3.879, 5.819, 10.239]]}, "structure_after_relaxing": {"cell_A": [[7.758, 0.0, 0.0], [0.0, 7.758, 0.0], [0.0, 0.0, 10.908]], "symbols": ["Si", "Si", "Si", "Si", "Si", "Si", "Ge", "Si", "Si", "Ge", "Si", "Si", "Si", "Si", "Si", "Si", "Si", "Ge", "Ge", "Si", "Si", "Si", "Si", "Ge", "Si", "Si", "Si", "Si", "Si", "Si", "Si", "Ge"], "positions_A": [[0.023, -0.006, 0.662], [1.932, -0.001, 2.056], [1.936, 1.916, 3.433], [0.024, 1.939, 4.801], [-0.003, -0.007, 6.13], [1.933, -0.028, 7.475], [1.914, 1.944, 8.838], [-0.024, 1.94, 10.235], [-0.023, 3.887, 0.662], [1.933, 3.879, 2.056], [1.936, 5.842, 3.432], [-0.003, 5.818, 4.776], [0.005, 3.885, 6.13], [1.933, 3.907, 7.475], [1.915, 5.815, 8.837], [0.003, 5.819, 10.209], [3.855, -0.007, 0.701], [5.825, -0.029, 2.039], [5.821, 1.964, 3.434], [3.855, 1.939, 4.803], [3.883, -0.008, 6.141], [5.827, -0.0, 7.49], [5.843, 1.936, 8.84], [3.905, 1.94, 10.239], [3.902, 3.888, 0.702], [5.825, 3.908, 2.041], [5.822, 5.796, 3.432], [3.882, 5.818, 4.777], [3.875, 3.886, 6.141], [5.827, 3.879, 7.49], [5.843, 5.823, 8.838], [3.875, 5.819, 10.209]]}}, "second_layer": {"material": "Si0.5Ge0.5", "cell": "one special quasirandom structure of 32 atoms", "unstrained_a_by_Vegards_law_A": 5.541, "mean_strain_in_plane_percent": -0.99, "strain_along_growth_axis_percent": 0.48, "mean_tensile_stress_in_plane_GPa": -1.4, "mean_bond_lengths_A": {"Ge–Ge": 2.429, "Si–Ge": 2.387, "Si–Si": 2.349}, "band_gap_eV": {"HSE06": 0.961, "HSE06 with spin–orbit coupling": 0.902}, "HSE06_valleys_above_conduction_edge_eV": {"Δ": [0.0, 0.0, 0.11], "X": [0.15, 0.15, 0.23], "L": [0.51, 0.51, 0.51, 0.51], "Γ": [1.64]}, "splitting_of_top_two_valence_bands_from_its_parents_under_this_strain_eV": 0.067, "small_cells_own_highest_level_above_the_valence_edge_eV": 0.002, "structure_before_relaxing": {"cell_A": [[7.758, 0.0, 0.0], [0.0, 7.758, 0.0], [0.0, 0.0, 11.186]], "symbols": ["Ge", "Si", "Ge", "Ge", "Ge", "Ge", "Si", "Ge", "Si", "Si", "Si", "Ge", "Si", "Ge", "Ge", "Ge", "Ge", "Si", "Si", "Si", "Ge", "Ge", "Ge", "Si", "Si", "Si", "Ge", "Si", "Si", "Ge", "Si", "Si"], "positions_A": [[0.0, 0.0, 0.699], [1.94, 0.0, 2.097], [1.94, 1.94, 3.496], [0.0, 1.94, 4.894], [0.0, 0.0, 6.292], [1.94, 0.0, 7.691], [1.94, 1.94, 9.089], [0.0, 1.94, 10.487], [0.0, 3.879, 0.699], [1.94, 3.879, 2.097], [1.94, 5.819, 3.496], [0.0, 5.819, 4.894], [0.0, 3.879, 6.292], [1.94, 3.879, 7.691], [1.94, 5.819, 9.089], [0.0, 5.819, 10.487], [3.879, 0.0, 0.699], [5.819, 0.0, 2.097], [5.819, 1.94, 3.496], [3.879, 1.94, 4.894], [3.879, 0.0, 6.292], [5.819, 0.0, 7.691], [5.819, 1.94, 9.089], [3.879, 1.94, 10.487], [3.879, 3.879, 0.699], [5.819, 3.879, 2.097], [5.819, 5.819, 3.496], [3.879, 5.819, 4.894], [3.879, 3.879, 6.292], [5.819, 3.879, 7.691], [5.819, 5.819, 9.089], [3.879, 5.819, 10.487]]}, "structure_after_relaxing": {"cell_A": [[7.758, 0.0, 0.0], [0.0, 7.758, 0.0], [0.0, 0.0, 11.135]], "symbols": ["Ge", "Si", "Ge", "Ge", "Ge", "Ge", "Si", "Ge", "Si", "Si", "Si", "Ge", "Si", "Ge", "Ge", "Ge", "Ge", "Si", "Si", "Si", "Ge", "Ge", "Ge", "Si", "Si", "Si", "Ge", "Si", "Si", "Ge", "Si", "Si"], "positions_A": [[0.0, 0.0, 0.753], [1.957, -0.028, 2.114], [1.97, 1.954, 3.453], [-0.03, 1.97, 4.85], [0.0, -0.0, 6.267], [1.957, 0.031, 7.685], [1.97, 1.958, 9.073], [0.031, 1.97, 10.462], [0.0, 3.879, 0.748], [1.954, 3.907, 2.062], [1.97, 5.803, 3.454], [0.03, 5.788, 4.85], [-0.0, 3.879, 6.264], [1.954, 3.849, 7.626], [1.969, 5.802, 9.074], [-0.031, 5.788, 10.462], [3.879, 0.0, 0.694], [5.802, 0.028, 2.114], [5.788, 1.955, 3.454], [3.906, 1.969, 4.85], [3.879, -0.0, 6.208], [5.801, -0.031, 7.685], [5.789, 1.956, 9.074], [3.851, 1.969, 10.46], [3.879, 3.879, 0.695], [5.804, 3.852, 2.062], [5.789, 5.804, 3.453], [3.852, 5.789, 4.85], [3.879, 3.879, 6.211], [5.804, 3.909, 7.626], [5.789, 5.801, 9.073], [3.907, 5.789, 10.46]]}}, "superlattice_before_relaxing": {"cell_A": [[7.758, 0.0, 0.0], [0.0, 7.758, 0.0], [0.0, 0.0, 33.065]], "symbols": ["Si", "Si", "Si", "Si", "Si", "Si", "Ge", "Si", "Si", "Ge", "Si", "Si", "Si", "Si", "Si", "Si", "Si", "Ge", "Ge", "Si", "Si", "Si", "Si", "Ge", "Si", "Si", "Si", "Si", "Si", "Si", "Si", "Ge", "Si", "Si", "Si", "Si", "Si", "Ge", "Si", "Si", "Si", "Ge", "Ge", "Si", "Si", "Si", "Si", "Si", "Ge", "Si", "Ge", "Ge", "Ge", "Ge", "Si", "Ge", "Si", "Si", "Si", "Ge", "Si", "Ge", "Ge", "Ge", "Ge", "Si", "Si", "Si", "Ge", "Ge", "Ge", "Si", "Si", "Si", "Ge", "Si", "Si", "Ge", "Si", "Si", "Ge", "Si", "Ge", "Ge", "Si", "Si", "Si", "Ge", "Ge", "Si", "Si", "Si", "Si", "Si", "Ge", "Si"], "positions_A": [[0.023, 7.752, 0.662], [1.932, 7.758, 2.056], [1.936, 1.916, 3.433], [0.024, 1.939, 4.801], [7.755, 7.751, 6.13], [1.933, 7.731, 7.475], [1.914, 1.944, 8.838], [7.734, 1.94, 10.235], [7.735, 3.887, 0.662], [1.933, 3.879, 2.056], [1.936, 5.842, 3.432], [7.756, 5.818, 4.776], [0.005, 3.885, 6.13], [1.933, 3.907, 7.475], [1.915, 5.815, 8.837], [0.003, 5.819, 10.209], [3.855, 7.751, 0.701], [5.825, 7.729, 2.039], [5.821, 1.964, 3.434], [3.855, 1.939, 4.803], [3.883, 7.751, 6.141], [5.827, 7.758, 7.49], [5.843, 1.936, 8.84], [3.905, 1.94, 10.239], [3.902, 3.888, 0.702], [5.825, 3.908, 2.041], [5.822, 5.796, 3.432], [3.882, 5.818, 4.777], [3.875, 3.886, 6.141], [5.827, 3.879, 7.49], [5.843, 5.823, 8.838], [3.875, 5.819, 10.209], [0.023, 7.752, 11.569], [1.932, 7.758, 12.963], [1.936, 1.916, 14.341], [0.024, 1.939, 15.708], [7.735, 3.887, 11.57], [1.933, 3.879, 12.964], [1.936, 5.842, 14.34], [7.756, 5.818, 15.683], [3.855, 7.751, 11.609], [5.825, 7.729, 12.947], [5.821, 1.964, 14.342], [3.855, 1.939, 15.71], [3.902, 3.888, 11.609], [5.825, 3.908, 12.948], [5.822, 5.796, 14.34], [3.882, 5.818, 15.684], [0.0, 0.0, 17.114], [1.957, 7.731, 18.476], [1.97, 1.954, 19.815], [7.728, 1.97, 21.212], [0.0, 0.0, 22.628], [1.957, 0.031, 24.047], [1.97, 1.958, 25.435], [0.031, 1.97, 26.824], [0.0, 3.879, 17.11], [1.954, 3.907, 18.423], [1.97, 5.803, 19.815], [0.03, 5.788, 21.211], [7.758, 3.879, 22.625], [1.954, 3.849, 23.987], [1.969, 5.802, 25.435], [7.727, 5.788, 26.824], [3.879, 0.0, 17.055], [5.802, 0.028, 18.476], [5.788, 1.955, 19.815], [3.906, 1.969, 21.211], [3.879, 0.0, 22.57], [5.801, 7.728, 24.047], [5.789, 1.956, 25.435], [3.851, 1.969, 26.822], [3.879, 3.879, 17.056], [5.804, 3.852, 18.423], [5.789, 5.804, 19.815], [3.852, 5.789, 21.211], [3.879, 3.879, 22.573], [5.804, 3.909, 23.987], [5.789, 5.801, 25.435], [3.907, 5.789, 26.822], [0.0, 0.0, 28.25], [1.957, 7.731, 29.611], [1.97, 1.954, 30.95], [7.728, 1.97, 32.347], [0.0, 3.879, 28.245], [1.954, 3.907, 29.559], [1.97, 5.803, 30.951], [0.03, 5.788, 32.347], [3.879, 0.0, 28.191], [5.802, 0.028, 29.611], [5.788, 1.955, 30.951], [3.906, 1.969, 32.347], [3.879, 3.879, 28.192], [5.804, 3.852, 29.559], [5.789, 5.804, 30.95], [3.852, 5.789, 32.347]]}, "superlattice_after_relaxing": {"cell_A": [[7.758, 0.0, 0.0], [0.0, 7.758, 0.0], [0.0, 0.0, 33.065]], "symbols": ["Si", "Si", "Si", "Si", "Si", "Si", "Ge", "Si", "Si", "Ge", "Si", "Si", "Si", "Si", "Si", "Si", "Si", "Ge", "Ge", "Si", "Si", "Si", "Si", "Ge", "Si", "Si", "Si", "Si", "Si", "Si", "Si", "Ge", "Si", "Si", "Si", "Si", "Si", "Ge", "Si", "Si", "Si", "Ge", "Ge", "Si", "Si", "Si", "Si", "Si", "Ge", "Si", "Ge", "Ge", "Ge", "Ge", "Si", "Ge", "Si", "Si", "Si", "Ge", "Si", "Ge", "Ge", "Ge", "Ge", "Si", "Si", "Si", "Ge", "Ge", "Ge", "Si", "Si", "Si", "Ge", "Si", "Si", "Ge", "Si", "Si", "Ge", "Si", "Ge", "Ge", "Si", "Si", "Si", "Ge", "Ge", "Si", "Si", "Si", "Si", "Si", "Ge", "Si"], "positions_A": [[0.031, 7.756, 0.684], [1.949, 7.763, 2.049], [1.948, 1.915, 3.434], [0.022, 1.938, 4.785], [7.754, 7.75, 6.117], [1.931, 7.731, 7.466], [1.913, 1.942, 8.833], [7.733, 1.938, 10.232], [7.74, 3.884, 0.693], [1.948, 3.874, 2.054], [1.947, 5.843, 3.423], [7.755, 5.819, 4.756], [0.003, 3.887, 6.116], [1.931, 3.907, 7.468], [1.913, 5.817, 8.832], [0.002, 5.821, 10.204], [3.849, 7.756, 0.644], [5.81, 7.728, 2.019], [5.812, 1.963, 3.422], [3.858, 1.938, 4.807], [3.884, 7.75, 6.141], [5.829, 7.757, 7.483], [5.845, 1.934, 8.834], [3.906, 1.938, 10.237], [3.898, 3.884, 0.654], [5.81, 3.908, 2.028], [5.811, 5.796, 3.42], [3.883, 5.819, 4.778], [3.877, 3.887, 6.14], [5.829, 3.88, 7.485], [5.845, 5.824, 8.832], [3.876, 5.821, 10.206], [0.022, 7.751, 11.569], [1.927, 7.755, 12.969], [1.931, 1.922, 14.336], [0.031, 1.961, 15.719], [7.733, 3.888, 11.559], [1.928, 3.882, 12.954], [1.93, 5.835, 14.344], [7.757, 5.796, 15.701], [3.855, 7.75, 11.616], [5.829, 7.728, 12.958], [5.827, 1.973, 14.348], [3.847, 1.962, 15.695], [3.903, 3.889, 11.607], [5.83, 3.909, 12.943], [5.827, 5.787, 14.348], [3.88, 5.795, 15.677], [-0.001, -0.004, 17.09], [1.949, 7.731, 18.472], [1.965, 1.953, 19.814], [7.723, 1.971, 21.21], [-0.002, 0.001, 22.631], [1.958, 0.032, 24.051], [1.971, 1.96, 25.443], [0.031, 1.973, 26.835], [0.011, 3.882, 17.076], [1.948, 3.906, 18.423], [1.966, 5.804, 19.812], [0.031, 5.787, 21.214], [7.758, 3.878, 22.627], [1.955, 3.848, 23.989], [1.969, 5.8, 25.443], [7.726, 5.786, 26.836], [3.879, -0.004, 17.065], [5.809, 0.022, 18.471], [5.792, 1.958, 19.799], [3.909, 1.97, 21.201], [3.881, 0.001, 22.568], [5.8, 7.727, 24.053], [5.789, 1.957, 25.443], [3.852, 1.972, 26.832], [3.867, 3.882, 17.051], [5.809, 3.857, 18.4], [5.793, 5.8, 19.81], [3.852, 5.788, 21.204], [3.88, 3.878, 22.569], [5.803, 3.909, 23.991], [5.787, 5.799, 25.443], [3.907, 5.786, 26.834], [0.001, 0.001, 28.259], [1.959, 7.731, 29.621], [1.972, 1.953, 30.963], [7.736, 1.944, 32.368], [-0.003, 3.878, 28.265], [1.956, 3.907, 29.574], [1.972, 5.805, 30.963], [0.032, 5.815, 32.36], [3.878, 0.001, 28.197], [5.8, 0.031, 29.615], [5.787, 1.942, 30.976], [3.9, 1.945, 32.375], [3.882, 3.878, 28.21], [5.803, 3.85, 29.589], [5.787, 5.818, 30.965], [3.85, 5.814, 32.367]]}, "run_times": ["r²SCAN+rVV10 relaxation of a strained layer in VASP, 2 runs (32 atoms): 953 to 1,188 s each on 16 vCPUs (AMD EPYC, Intel Xeon).", "r²SCAN and HSE06 levels of a strained layer in VASP, 2 runs (32 atoms): 538 to 1,405 s each on 16 vCPUs (AMD EPYC, Intel Xeon).", "r²SCAN levels of a strained layer, without and with spin–orbit coupling, in VASP, 2 runs (32 atoms): 426 to 678 s each on 16 vCPUs (AMD EPYC).", "r²SCAN relaxation of the superlattice in VASP (96 atoms): 714 s on 60 vCPUs (AMD EPYC)."]}